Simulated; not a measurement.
{"formula": "Cs3PaSn2Te6", "space_group": "C2/m", "property": "relaxed structure and formation energy", "method": {"name": "r²SCAN+rVV10", "program": "dft", "known_error": "On compounds of Pa to Cm in our tests, with or without rVV10, it missed over 50 measured formation enthalpies by 0.07 to 0.08 eV per atom and 147 volumes by 2.2% on average. Its competing phases and elements may have used any of our builds. Put on one zero, their energies agreed within 0.13 meV per atom in nine of ten, but about one magnetic run in fifty ended in another state."}, "notes": ["A learned potential took the relaxation's first steps, and DFT finished it. No distortion of lower symmetry was looked for, except any that an order of spins or orbitals brings, so the crystal may be unstable against one.", "The values with spin–orbit coupling rest on a further run, with no atom moved. All the others leave it out. With Pa to Cm we haven't tested the coupling's effect on the formation energy against measurement, and it can differ much between functionals and between programs.", "The hull is built from a list of measured and predicted phases of these elements, in the same method. Most of those were relaxed by a learned potential and then loosely by DFT, which in a few left the potential's cell as it was.", "In our tests the cohesive energies of Th to Cm missed by up to 1 eV per atom.", "A label such as Cs1 counts that element's sites, in the structure's order.", "Our list of phases has no other structure of this formula, so none was compared.", "Few compounds of Pa have been made, so a missing competing phase is likelier than usual.", "Protactinium has no stable isotope, so this crystal is radioactive.", "Without spin–orbit coupling, a narrow gap in r²SCAN+rVV10 of a compound of Sb, Te, Hg or Tl can be too wide as well as too narrow.", "With spin–orbit coupling a gap in r²SCAN+rVV10 is usually too narrow, so it needn't be nearer the real one than the gap without."], "values": {"formation_energy_eV_per_atom": -0.954, "energy_above_hull_meV_per_atom": 0, "cohesive_energy_eV_per_atom": 3.55, "band_gap_eV": 0.94, "gap_is_direct": false, "least_direct_gap_eV": 0.95, "density_g_per_cm3": 5.62, "volume_Å3_per_atom": 40.21, "magnetic_order": "none", "formation_energy_with_spin_orbit_eV_per_atom": -0.956, "band_gap_with_spin_orbit_eV": 0.78, "least_direct_gap_with_spin_orbit_eV": 0.87, "dimensions_of_bonding": 3, "is_polar": false, "nearest_neighbours_Å": {"Pa–Te": 3.02, "Sn–Te": 3.19, "Cs–Te": 3.76}, "neighbours": {"Cs1": "6 Te (4 at 3.77 and 2 at 3.87 Å)", "Cs2": "6 Te (2 at 3.76, 2 at 3.81 and 2 at 3.83 Å)", "Pa": "6 Te (4 at 3.02 and 2 at 3.03 Å) [PaTe₆ octahedron, angles 86 to 94°]", "Sn": "6 Te (2 at 3.19 and 4 at 3.20 Å) [SnTe₆ octahedron, angles 81 to 96°]", "Te1": "1 Pa at 3.03 Å, 2 Sn at 3.20 Å and 3 Cs (2 at 3.81 and 1 at 3.87 Å)", "Te2": "1 Pa at 3.02 Å, 2 Sn at 3.19 and 3.20 Å and 3 Cs (1 at 3.76, 1 at 3.77 and 1 at 3.83 Å)"}, "lowest_mixture_of_other_formulas": [{"formula": "Cs3SnTe3", "space_group": "C2/c", "share_of_atoms": 0.486, "formation_energy_eV_per_atom": -1.072, "structure_is_from": "the Materials Project"}, {"formula": "CsPa2Te5", "space_group": "I4/mcm", "share_of_atoms": 0.333, "formation_energy_eV_per_atom": -1.154, "structure_is_from": "OQMD"}, {"formula": "SnTe", "space_group": "Fm-3m", "share_of_atoms": 0.167, "formation_energy_eV_per_atom": -0.283, "structure_is_from": "the Materials Project"}, {"formula": "Sn", "share_of_atoms": 0.014}], "energy_above_that_mixture_meV_per_atom": -1}, "structure": {"cell": {"a": 8.022, "b": 13.857, "c": 9.075, "beta": 106.95}, "sites": [["Cs", "2a", 0, 0, 0], ["Cs", "4g", 0, 0.3249, 0], ["Pa", "2d", 0, 0.5, 0.5], ["Sn", "4h", 0, 0.1654, 0.5], ["Te", "4i", 0.2479, 0, 0.692], ["Te", "8j", 0.2206, 0.3414, 0.6877]], "relaxed_in": "r²SCAN+rVV10", "before_relaxation": {"source": "a calculated one from the Alexandria database", "space_group": "C2/m", "cell": {"a": 8.147, "b": 14.086, "c": 9.141, "beta": 107.17}, "sites": [["Cs", "2a", 0, 0, 0], ["Cs", "4g", 0, 0.3262, 0], ["Pa", "2d", 0, 0.5, 0.5], ["Sn", "4h", 0, 0.1656, 0.5], ["Te", "4i", 0.2489, 0, 0.689], ["Te", "8j", 0.2193, 0.3424, 0.6861]]}}, "notes_on_the_results": {"notes": ["Through its 6 Te, Pa shares edges with 6 Sn. Through its 6 Te, Sn shares edges with 3 Pa and 3 Sn. That count leaves out Cs.", "The formation energy is relative to bcc Cs, tetragonal Pa, grey Sn and trigonal Te.", "The relaxed crystal is itself among the listed phases, one from Alexandria.", "No moments survive from a start with parallel spins.", "The band gap is indirect, from the zone-boundary point k = (0, 0, 0.5) to the zone-boundary point k = (0, 1, 0.5). The least direct gap lies at the zone-boundary point k = (0, 0, 0.5). Here k is in the reciprocal axes of the conventional cell."]}, "run_times": {"relaxation_and_ground_state": ["The learned potential PET-MAD, first guess at the structure, which DFT may not use (12 atoms): 11 s on 4 vCPUs (AMD EPYC).", "r²SCAN+rVV10 single point, 2 runs (12 atoms, 3×3×3 k-mesh): 11 s and 27 s (spin-polarised) on 4 vCPUs (Intel Xeon).", "r²SCAN+rVV10 single point (12 atoms, 128 k-points): 35 s on 16 vCPUs (Intel Xeon).", "r²SCAN+rVV10 relaxation, 2 runs (12 atoms): 10 s (45 k-points, 6 steps) and 15 s (100 k-points, 2 steps) on 16 vCPUs.", "r²SCAN+rVV10 single point with band energies, 2 runs (12 atoms, 48 k-points): 8 s (bands at 47 k-points) and 16 s (bands at 98 k-points) on 16 vCPUs.", "r²SCAN+rVV10+SOC single point with band energies, 2 runs (12 atoms, 3×3×3 k-mesh): 11 s (with a search for the band edges over many further k-points) and 17 s (bands at 11 k-points) on 16 vCPUs.", "Together these used 33 vCPU-minutes."]}}